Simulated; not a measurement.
{"material": "Cm ScAl₃N₄(010) on Fm-3m Ag(111)", "what": "A dielectric film's permittivity, and the inverse capacitance of its ideal interface, calculated in r²SCAN+rVV10", "check_against_measurements": "The interface capacitance from this method failed its check against measurements, so it is only an ideal, abrupt interface's and shouldn't be taken for a real device's. On six measured capacitors it did worse than guessing, being about 60 m²/F too low for two of amorphous Al₂O₃, for which sapphire stood in, and from 7 too low to 9 too high for the others. The permittivities were far better than guessing, but also missed the bars that were set beforehand: the static one through a few crystals with soft modes, and the electronic one narrowly.", "cell": {"method": "Both lattices are from r²SCAN+rVV10 in VASP, and the electrode is strained to fit the film. This is the pair's smallest fit, whose faces needn't be those that would grow. The learned potential PET-MAD, with D3's dispersion, relaxed 32 placings and chose the endings and how the two lie. r²SCAN+rVV10 in our DFT code then relaxed the stack to 0.01 eV/Å, within any symmetry that it nearly had, and with the electrode's last 3 Å held where that potential left it. The DFT runs have no spin. It wasn't searched for unstable modes, and nothing tests whether the two would react.", "film": {"bulk_lattice_lengths_A": [11.554, 3.202, 5.592], "atoms": 112, "thickness_between_outer_atoms_A": 21.2, "plane_at_the_interface_before_relaxing": "1 Sc and 3 Al and 4 N"}, "electrode": {"bulk_lattice_lengths_A": [4.083, 4.083, 4.083], "atoms": 40, "thickness_between_outer_atoms_A": 9.6, "plane_at_the_interface_before_relaxing": "8 Ag", "strain_in_the_plane": "+1.1% and −3.1%"}, "shortest_distance_across": "2.24 Å, from the electrode's Ag to the film's N"}, "warnings": ["The film is one ordered cell that stands in for an alloy, and its face is named on that cell's axes."], "definitions": "The permittivity is along the film's normal. For a film of thickness t, 1/C per area is t/(ε ε₀) plus this one interface's inverse capacitance, and a capacitor's other interface adds its own. t counts from where the film would begin if all its atoms had the density of its middle, and each Å by which that plane is moved into the film adds 11.29/ε m²/F. A negative value only means that the film acts thinner than t. The added oxide thickness is the same quantity in Å of SiO₂. The electrode's imperfect screening is included. A small part of that, the Fermi level's rise within its bands, was worked out from its levels outside the program. Here t counts from 1.43 Å above the electrode's highest atom. Our DFT code's own output counts t from the input's dielectric_boundary, midway between the two sides, and lacks that small part, so it prints another value.", "with_relaxed_ions": {"method": "r²SCAN+rVV10, on 5×3 k-points with 0.15 eV of Gaussian smearing. A charged sheet over the film draws in 3×10¹² electrons per cm², and the values come from a straight line through the potential's change in the film. The ions relax in its field, at 0 K, with the film free along its normal and in shear but clamped in its plane. Constant forces cancel those that the first relaxation left.", "program": "Our DFT code (PAW, 500 eV)", "known_error": "The permittivity was a median of 4% from measurements at room temperature, on 39 crystals, but four of the five measured above 30 came out 18 to 110% too high. The inverse capacitance failed its check, and in trials on about 40 stacks a thicker film, a tighter relaxation or an electrode's finer k-mesh moved it by up to 0.8 m²/F, but for one that then fell into another structure.", "errors_from_the_lines_bend_and_any_leak_alone": {"permittivity": 0.04, "inverse_capacitance_m2_per_F": 0.06}, "static_permittivity": 9.17, "inverse_interface_capacitance_m2_per_F": -1.0, "added_oxide_thickness_A": -0.4}, "with_frozen_ions": {"method": "r²SCAN+rVV10, on 5×3 k-points with 0.15 eV of Gaussian smearing. A charged sheet over the film draws in 3×10¹² electrons per cm², and the values come from a straight line through the potential's change in the film. The ions are frozen.", "program": "Our DFT code (PAW, 500 eV)", "known_error": "The permittivity was 5% too high on average, against 36 measured crystals. This inverse capacitance wasn't compared with measurements. A k-mesh twice as fine moved it by up to 0.3 m²/F on ten electrodes. VASP repeated it within 0.5 on five of the six stacks that had a value in both codes.", "errors_from_the_lines_bend_and_any_leak_alone": {"permittivity": 0.02, "inverse_capacitance_m2_per_F": 0.1}, "electronic_permittivity": 4.81, "inverse_interface_capacitance_m2_per_F": -1.1, "added_oxide_thickness_A": -0.4}, "bulk_crystal": {"method": "The dielectric response of the film's bulk crystal in r²SCAN+rVV10, along the film's normal, at 0 K and in a fixed cell", "program": "our DFT code", "known_error": "Against measurements, the electronic value was 5% too high on average (41 crystals). The static one was a median of 5% off (43), but up to 60% too high where a mode is soft, and over three times too high in rutile.", "pressure_at_this_lattice_GPa": -0.2, "static_permittivity": 9.08, "electronic_permittivity": 4.82}, "structure": {"about": "As relaxed above. The first 112 atoms are the film's.", "cell_in_the_plane_A": [[5.592, 0.0], [0.0, 10.111]], "symbols": "Sc Al Al Al N N N N Sc Al Al Al N N N N Sc Al Al Al N N N N Sc Al Al Al N N N N Sc Al Al Al N N N N Sc Al Al Al N N N N Sc Al Al Al N N N N Sc Al Al Al N N N N Sc Al Al Al N N N N Sc Al Al Al N N N N Sc Al Al Al N N N N Sc Al Al Al N N N N Sc Al Al Al N N N N Sc Al Al Al N N N N Ag Ag Ag Ag Ag Ag Ag Ag Ag Ag Ag Ag Ag Ag Ag Ag Ag Ag Ag Ag Ag Ag Ag Ag Ag Ag Ag Ag Ag Ag Ag Ag Ag Ag Ag Ag Ag Ag Ag Ag", "positions_A": "2.70 4.96 38.90; 4.48 2.68 38.29; 3.01 0.08 38.45; 4.41 7.62 38.39; 4.62 4.44 38.57; 2.86 1.88 38.52; 4.55 9.36 38.83; 2.79 6.88 38.49; 0.03 10.02 37.23; 1.87 7.57 37.05; 5.58 5.07 37.11; 1.83 2.51 37.07; 2.00 9.48 37.07; 0.01 7.02 37.05; 1.72 4.37 37.22; 0.01 1.99 37.00; 2.80 5.01 35.60; 4.71 2.58 35.40; 2.85 0.01 35.47; 4.64 7.57 35.44; 4.80 4.48 35.46; 2.83 1.98 35.45; 4.58 9.45 35.56; 2.79 7.08 35.43; 0.02 10.07 33.92; 1.92 7.64 33.85; 0.06 5.09 33.88; 1.88 2.53 33.87; 2.02 9.55 33.87; 0.05 7.05 33.86; 1.79 4.41 33.94; 0.03 2.04 33.84; 2.83 5.03 32.31; 4.73 2.60 32.26; 2.86 0.04 32.28; 4.67 7.59 32.27; 4.82 4.51 32.27; 2.86 2.00 32.27; 4.58 9.46 32.30; 2.82 7.11 32.26; 0.03 10.09 30.69; 1.93 7.66 30.67; 0.07 5.10 30.68; 1.89 2.54 30.67; 2.02 9.57 30.68; 0.06 7.06 30.67; 1.80 4.41 30.69; 0.03 2.06 30.67; 2.83 5.04 29.08; 4.73 2.61 29.07; 2.86 0.04 29.08; 4.68 7.59 29.08; 4.82 4.51 29.08; 2.86 2.00 29.08; 4.59 9.46 29.08; 2.83 7.11 29.08; 0.03 10.09 27.47; 1.94 7.66 27.48; 0.07 5.10 27.48; 1.89 2.53 27.48; 2.03 9.57 27.48; 0.07 7.06 27.48; 1.79 4.41 27.47; 0.03 2.06 27.48; 2.83 5.03 25.86; 4.73 2.60 25.88; 2.86 0.04 25.88; 4.68 7.59 25.88; 4.82 4.51 25.88; 2.86 2.00 25.88; 4.59 9.46 25.87; 2.83 7.11 25.89; 0.03 10.08 24.25; 1.93 7.65 24.29; 0.06 5.09 24.27; 1.88 2.53 24.28; 2.03 9.56 24.29; 0.06 7.05 24.28; 1.79 4.40 24.25; 0.02 2.05 24.29; 2.82 5.01 22.63; 4.72 2.59 22.70; 2.85 0.02 22.68; 4.68 7.58 22.69; 4.81 4.49 22.68; 2.84 1.99 22.68; 4.58 9.46 22.64; 2.82 7.09 22.70; 5.59 10.06 20.99; 1.91 7.63 21.13; 0.05 5.07 21.07; 1.85 2.52 21.10; 1.99 9.53 21.11; 0.05 7.03 21.11; 1.79 4.39 20.99; 5.59 2.03 21.11; 2.80 4.97 19.32; 4.68 2.53 19.50; 2.78 0.00 19.49; 4.65 7.55 19.51; 4.78 4.43 19.48; 2.82 1.95 19.51; 4.50 9.40 19.40; 2.83 7.04 19.53; 5.44 10.00 17.72; 1.79 7.69 18.13; 0.11 5.08 18.00; 1.71 2.46 18.06; 1.79 9.50 18.04; 0.13 6.92 18.08; 1.73 4.26 17.75; 5.60 1.85 18.06; 0.28 5.49 6.00; 0.28 7.14 8.39; 1.67 6.26 10.78; 0.29 5.36 13.18; 0.24 7.01 15.64; 4.47 2.96 6.00; 4.47 4.61 8.39; 0.28 3.73 10.77; 4.48 2.82 13.13; 4.47 4.47 15.51; 3.07 5.49 6.00; 3.07 7.14 8.39; 4.47 6.21 10.74; 3.06 5.34 13.13; 3.06 6.98 15.54; 1.67 2.96 6.00; 1.68 4.61 8.39; 3.07 3.71 10.76; 1.67 2.84 13.15; 1.70 4.46 15.52; 0.28 0.44 6.00; 0.28 2.08 8.39; 1.68 1.21 10.73; 0.32 0.34 13.08; 0.25 1.95 15.55; 4.47 8.02 6.00; 4.47 9.66 8.39; 0.28 8.78 10.75; 4.47 7.80 13.04; 4.51 9.47 15.19; 3.07 0.44 6.00; 3.07 2.08 8.39; 4.48 1.19 10.74; 3.07 0.30 13.04; 3.07 1.90 15.48; 1.67 8.02 6.00; 1.68 9.66 8.39; 3.07 8.75 10.75; 1.66 7.90 13.21; 1.79 9.52 15.59"}, "run_times": ["structure search with the learned potential PET-MAD and D3 (152 atoms): 230 s on 16 vCPUs (Intel Xeon).", "r²SCAN+rVV10 relaxation of the stack in our DFT code (152 atoms): 311 s on 32 vCPUs (AMD EPYC).", "r²SCAN+rVV10 gating of the stack with frozen ions in our DFT code (152 atoms): 753 s on 16 vCPUs (AMD EPYC).", "r²SCAN+rVV10 gating of the stack with relaxed ions in our DFT code (152 atoms): 2,495 s on 32 vCPUs (AMD EPYC).", "r²SCAN+rVV10 dielectric response of the bulk crystal in our DFT code (8 atoms): 58 s on 16 vCPUs (AMD EPYC)."]}